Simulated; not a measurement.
{"formula": "Ti2FeNiPt2Ga2", "space_group": "P-4m2", "property": "altermagnetism and spin splitting", "method": {"name": "r²SCAN", "program": "dft", "known_error": "Its classing of a given order agreed with a second analysis for all 137 antiferromagnets in our tests, so it is as sure as the calculated order and structure."}, "notes": ["In the calculated order, spins are opposed in all of the Fe–Fe pairs at 4.28 Å and in none at 6.06 Å. The real crystal's pattern can be another.", "The values leave out spin–orbit coupling.", "The remaining notes are on the crystal's structure and ground state.", "r²SCAN puts the magnetic metals Cr, Fe and Co too low in energy beside many of their compounds, so one that has been made can seem unstable, most of all where that element is among its competing phases.", "r²SCAN can give a metal moments that are too large, or that the real one lacks, and can choose the wrong order."], "values": {"is_altermagnet": false, "largest_spin_moment_within_a_sphere_μB": 2.3}, "structure": {"cell": {"a": 4.284, "c": 6.088}, "sites": [["Ti", "2g", 0, 0.5, 0.2504], ["Fe", "1a", 0, 0, 0], ["Ni", "1c", 0.5, 0.5, 0.5], ["Pt", "1b", 0.5, 0.5, 0], ["Pt", "1d", 0, 0, 0.5], ["Ga", "2g", 0, 0.5, 0.7498]], "relaxed_in": "r²SCAN", "starting_structure": "a calculated one from the Open Quantum Materials Database"}, "ground_state": {"method": "r²SCAN", "program": "dft", "energy_above_hull_meV_per_atom": 43, "magnetic_order": "antiferromagnetic"}, "notes_on_the_results": {"notes": ["It isn't an altermagnet, since a translation takes one spin's atoms to the other's, which makes the two spins' bands the same at every k-point. None of the orders that were searched is one."]}}